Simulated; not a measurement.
{"formula": "LiCe2N3", "space_group": "Immm", "property": "relaxed structure and formation energy", "method": {"name": "r²SCAN", "program": "dft", "known_error": "On compounds other than oxides and halides in our tests, it missed measured formation enthalpies by 0.06 eV per atom and volumes by 1.6% on average. Its competing phases and elements may have used any of our builds. Put on one zero, their energies agreed within 0.13 meV per atom in nine of ten, but about one magnetic run in fifty ended in another state."}, "notes": ["A learned potential took the relaxation's first steps, and DFT finished it. No distortion of lower symmetry was looked for, except any that an order of spins or orbitals brings, so the crystal may be unstable against one.", "The hull is built from a list of measured and predicted phases of these elements, in the same method. Most of those were relaxed by a learned potential and then loosely by DFT, which in a few left the potential's cell as it was.", "A label such as N1 counts that element's sites, in the structure's order.", "The formation energy is relative to bcc Li, fcc Ce and N₂ molecules.", "Our list of phases has no other structure of this formula, so none was compared.", "The gap in r²SCAN is typically 20 to 30% too narrow, by our tests."], "structure": {"cell": {"a": 3.628, "b": 4.461, "c": 11.166}, "sites": [["Li", "2a", 0, 0, 0], ["Ce", "4i", 0, 0, 0.3446], ["N", "2d", 0.5, 0, 0.5], ["N", "4j", 0.5, 0, 0.2068]], "relaxed_in": "r²SCAN", "before_relaxation": {"source": "a calculated one, made by putting other elements into a structure from the Materials Project or the Crystallography Open Database and relaxing it with the learned potential PET-OMat", "space_group": "Immm", "cell": {"a": 3.648, "b": 4.48, "c": 11.182}, "sites": [["Li", "2a", 0, 0, 0], ["Ce", "4i", 0, 0, 0.3445], ["N", "2d", 0.5, 0, 0.5], ["N", "4j", 0.5, 0, 0.2069]]}}, "values": {"formation_energy_eV_per_atom": -1.377, "energy_above_hull_meV_per_atom": 13, "cohesive_energy_eV_per_atom": 5.36, "band_gap_eV": 1.22, "gap_is_direct": false, "least_direct_gap_eV": 1.3, "density_g_per_cm3": 6.05, "volume_Å3_per_atom": 15.06, "magnetic_order": "none", "dimensions_of_bonding": 3, "is_polar": false, "nearest_neighbours_Å": {"Li–N": 2.23, "Ce–N": 2.3}, "neighbours": {"Li": "2 N at 2.23 Å (180° apart) [4 more N at 2.94 Å]", "Ce": "6 N (2 at 2.30, 2 at 2.38 and 2 at 2.51 Å), 4 Li at 3.36 Å and 7 Ce (1 at 3.47, 4 at 3.57 and 2 at 3.63 Å) [CeN₆ octahedron, angles 81 to 100°]", "N1": "2 Li at 2.23 Å (180° apart) and 4 Ce at 2.51 Å", "N2": "4 Ce (2 at 2.30 and 2 at 2.38 Å)"}, "shortest_distances_of_other_pairs_Å": {"Li–Li": 3.63}, "lowest_mixture_of_other_formulas": [{"formula": "Ce3N4", "space_group": "R-3m", "share_of_atoms": 0.583, "formation_energy_eV_per_atom": -1.582, "structure_is_by_analogy": true}, {"formula": "Li2CeN2", "space_group": "P-3m1", "share_of_atoms": 0.417, "formation_energy_eV_per_atom": -1.121, "structure_is_from": "the Materials Project"}], "energy_above_that_mixture_meV_per_atom": 13}, "notes_on_the_results": {"notes": ["Through its 6 N, Ce shares edges with 7 Ce, and corners with 4 Ce (Ce–N–Ce 151 to 180°). That count leaves out Li.", "No moments survive from a start with parallel spins.", "The band gap is indirect, from Γ to the zone-boundary point k = (0.5, 0.5, 0). The least direct gap lies at Γ. Here k is in the reciprocal axes of the conventional cell."]}, "run_times": {"relaxation_and_ground_state": ["r²SCAN single point, 2 runs (6 atoms): 8 s (120 k-points, spin-polarised) and 11 s (400 k-points) on 4 vCPUs (Intel Xeon).", "r²SCAN relaxation (6 atoms, 120 k-points, 6 steps): 14 s on 4 vCPUs (Intel Xeon).", "r²SCAN single point with band energies, 2 runs (6 atoms, 120 k-points): 8 s (bands at 14 k-points) and 13 s (bands at 110 k-points) on 4 vCPUs (Intel Xeon).", "Together these used 3.6 vCPU-minutes."]}}